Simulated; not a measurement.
{"formula": "NbVMn2", "space_group": "P4/mmm", "property": "plasma frequency and Fermi velocity", "method": {"name": "r²SCAN", "program": "The DFT code and BoltzTraP2 26.3.1", "known_error": "In our tests on 28 metals, its plasma frequencies missed the measured ones by 13% in the median and were mostly too high, most of all in the magnets Fe and FeSn, at 1.7 and 2.6 times the measured."}, "notes": ["BoltzTraP2 interpolated the bands from 312 irreducible k-points. The sums over the Fermi surface are at 300 K, without spin–orbit coupling. The plasma frequency is Drude's, unscreened. All electrons are taken to have one mean free path λ, which isn't calculated. Correlations that make electrons heavier are left out.", "These are the figures of the magnetic order that is given, and can change much with that order.", "The remaining notes are on the crystal's structure and ground state.", "r²SCAN can give a metal moments that are too large, or that the real one lacks, and can choose the wrong order."], "structure": {"cell": {"a": 3.052, "c": 6.206}, "sites": [["Nb", "1a", 0, 0, 0], ["V", "1b", 0, 0, 0.5], ["Mn", "2h", 0.5, 0.5, 0.2629]], "relaxed_in": "r²SCAN", "starting_structure": "a calculated one from the Alexandria database"}, "values": {"plasma_frequency_eV": 5.45, "rms_fermi_velocity_1e5_m_per_s": 4.69, "resistivity_times_mean_free_path_1e-16_ohm_m2": 8.41, "lowest_plasma_frequency_eV": 5.26, "highest_plasma_frequency_eV": 5.53, "resistivity_times_mean_free_path_along_best_axis_1e-16_ohm_m2": 8.05, "resistivity_times_mean_free_path_along_worst_axis_1e-16_ohm_m2": 9.25, "spin_polarisation_of_current_percent": 7}, "ground_state": {"method": "r²SCAN", "program": "dft", "energy_above_hull_meV_per_atom": 85, "magnetic_order": "ferrimagnetic"}, "notes_on_the_results": {"notes": ["The plasma frequency is 5.53 eV in the ab plane and 5.26 along c, with a root mean square of 5.45.", "The resistivity times λ is 8.05 × 10⁻¹⁶ Ω m² in the ab plane and 9.25 along c, with a harmonic mean of 8.41.", "The mean plasma frequency is 3.98 eV for the majority spin and 3.72 eV for the minority spin, which add in squares. In these sums the two spins have 0.41 and 0.33 states per eV and atom, with root-mean-square velocities of 4.62 and 4.79 × 10⁵ m/s. With one relaxation time, the current's spin polarisation is 7%, in favour of the majority spin."]}, "run_times": {"this_property": ["r²SCAN single point with band energies, 3 runs (4 atoms, 3,584 k-points, spin-polarised): from 10 s (bands at 126 k-points) to 14 s (bands at 320 k-points) on 16 vCPUs (AMD EPYC), summing to 38 s.", "BoltzTraP2, band interpolation and Boltzmann transport, 2 runs (4 atoms, 11 bands): 12 s (126 irreducible k-points) and 13 s (312 irreducible k-points) on 4 vCPUs (AMD EPYC).", "Together these used 12 vCPU-minutes."]}}